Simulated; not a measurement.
{"formula": "Y2RhIr4B4", "space_group": "Fmmm", "property": "Bader charges", "method": {"name": "r²SCAN, with Bader's analysis of the density", "program": "our DFT code", "known_error": "In our tests on over 100 crystals, our DFT code's and VASP's mean charges of an element differed by 0.01 e in the median, and by about 0.3 e at most, in perchlorates, where our DFT code's match a calculation with all the electrons."}, "notes": ["Sites are numbered by element in the order of the structure's list, and are given only where an element's atoms differ by 0.05 e or more.", "A Bader charge is not an oxidation state: in a salt it's usually smaller, and in an alloy it also counts how the atoms share the space.", "Our own script averages the atoms' charges, and gives any maximum of the density on a bond between two like atoms of a non-metal or metalloid to those atoms.", "Electrons between the atoms, as in an electride, count as an atom's unless the density has a maximum there.", "The values leave out spin–orbit coupling."], "structure": {"cell": {"a": 5.483, "b": 9.688, "c": 11.351}, "sites": [["Y", "8i", 0, 0, 0.3595], ["Rh", "4a", 0, 0, 0], ["Ir", "8e", 0.25, 0.25, 0], ["Ir", "8f", 0.25, 0.25, 0.25], ["B", "16m", 0, 0.1563, 0.1327]], "relaxed_in": "r²SCAN", "starting_structure": "a calculated one from the Open Quantum Materials Database"}, "values": {"mean_charges_e": {"Y": 1.81, "Rh": -0.62, "Ir": -0.76, "B": 0.01}, "charges_of_unlike_sites_e": {"Ir1": -0.59, "Ir2": -0.93}, "mean_basin_volumes_Å3": {"Y": 14.3, "Rh": 17.1, "Ir": 18.2, "B": 8.0}}, "ground_state": {"method": "r²SCAN", "program": "our DFT code", "energy_above_hull_meV_per_atom": 20, "magnetic_order": "none"}, "run_times": {"this_property": ["Our DFT code, r²SCAN single point with Bader charges (11 atoms, 9×9×9 k-mesh): 15 s on 16 vCPUs (AMD EPYC)."]}}